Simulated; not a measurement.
{"formula": "LiAlGe", "space_group": "F-43m", "property": "point defect", "of": {"defect": "Cr on Li's site"}, "method": {"name": "r²SCAN supercell at one k-point, searched from several starting structures in PBEsol, corrected for its size, and set against HSE06's band edges", "program": "VASP 6.6.1, with our DFT code for the band edges and the permittivity, and pydefect 0.10.1 for the correction", "known_error": "Twenty-nine levels of Ti to Cu, nearly all in tetrahedral semiconductors, were 0.2 eV from measured ones on average, but both in gaps of over 3.5 eV were 0.8 too high; formation energies were 0.5 eV off for Schottky and Frenkel pairs, nearly all in halides, and a like calculation of neutral oxygen vacancies was 0.8 eV off."}, "caution": "Some of these results are doubtful; see the notes after them.", "structure": {"cell": {"a": 5.968}, "sites": [["Li", "4a", 0, 0, 0], ["Al", "4b", 0.5, 0.5, 0.5], ["Ge", "4c", 0.25, 0.25, 0.25]], "relaxed_in": "r²SCAN", "starting_structure": "a measured one from the Crystallography Open Database"}, "values": {"host_band_gap_eV": 0.42, "stable_charges": [0], "further_charges_may_be_stable": true, "transition_levels": [], "formation_energy_with_fermi_level_at_valence_band_top_eV": {"+1": 1.47, "0": 0.94}, "formation_energy_with_fermi_level_in_mid_gap_eV": 0.94, "growth_for_these_energies": {"favours_the_defect": "most", "chemical_potentials_from_elements_at_0_K_eV": {"Cr": -0.03, "Li": -0.65}, "in_equilibrium_with": ["elemental Ge", "solid CrAl (structure by analogy)"]}, "unpaired_electrons": {"0": 5}}, "ground_state": {"method": "r²SCAN", "program": "our DFT code", "energy_above_hull_meV_per_atom": 0, "magnetic_order": "none"}, "notes_on_the_results": {"notes": ["Charges from +3 to −3 were calculated, in a supercell of 48 atoms whose images lie 10.3 Å apart. There, at one mean-value k-point, away from Γ, VASP relaxed 39 defect structures with PBEsol, and then, with r²SCAN, the best at each charge that the defect held. A relaxation stops, often at its first step in the second functional, once it is predicted to gain under 4 meV more in the first or 8 meV in the second, and that gain is counted. One that runs out of steps may have up to 50 meV left. The size correction (after Kumagai and Oba) uses a static permittivity of 16.9.", "Aligned by the mean electrostatic potential, HSE06's valence-band top lies 0.14 eV below r²SCAN's, and its conduction-band bottom level with r²SCAN's, whose gap is 0.28 eV with the supercell's settings. Unless it is said below, a deep level stays put while those edges move, so its depth changes by that edge's shift.", "The defect is neutral at every Fermi level, with no level in the gap.", "At a charge of 0, with five unpaired electrons and 95% of the atoms' spin on one Cr, it has 4 Ge at 2.61 Å and 6 Al at 2.97 Å, where Li had 4 Ge at 2.58 Å and 6 Al at 2.98 Å.", "Where Cr has a partly filled d or f shell, its levels are less sure, since r²SCAN misplaces such a shell. At a charge of −1 a state with four unpaired electrons lay lowest in PBEsol, but had some of its charge in a band. So the one that was kept, with two unpaired electrons, may be an excited state, and that charge more stable than it seems.", "With the Fermi level at the valence-band top, the formation energy is 3.51 eV at a charge of +3, 2.31 eV at +2, 2.83 eV at −1, 4.36 eV at −2 and 6.58 eV at −3. By these runs those charges are never stable, and in a larger cell the defect may not keep them.", "At a charge of +1, where it isn't stable, the last carriers may be the band's own, which only so small a cell holds near the defect. Only the nearest neighbours are listed, so longer bonds may be left out.", "The remaining notes are on the crystal's structure and ground state.", "Learned potentials relaxed some other structures of this formula and put them higher, and DFT didn't calculate them, so one may still be lower.", "In r²SCAN, a gap as narrow as this crystal's is often half the real one, or less."]}, "run_times": {"this_property": ["Our DFT code, r²SCAN single point (3 atoms, 6×6×6 k-mesh): 4 s on 4 vCPUs (AMD EPYC).", "Our DFT code, HSE06 single point with band energies (3 atoms, 7×7×7 k-mesh, bands at 2 k-points): 19 s on 16 vCPUs (AMD EPYC).", "Our DFT code, r²SCAN single point with band energies (3 atoms, 7×7×7 k-mesh, bands at 4 k-points): 5 s on 4 vCPUs (AMD EPYC).", "Our DFT code, r²SCAN DFPT Γ-point phonons, permittivity and Born charges with their ground state (3 atoms, 7×7×7 k-mesh, 10×10×10 k-mesh for the density and further k-points of its own for the field's response): 20 s on 4 vCPUs (AMD EPYC).", "pydefect, finite-size charge corrections, 44 runs: 2 to 3 s each on 4 vCPUs (AMD EPYC), summing to 96 s.", "Its runs, timed or not, include those on the perfect crystal, and any on an element, but not those behind its hull of competing phases."]}}